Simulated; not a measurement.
{"formula": "Rb3LiPa3S8", "space_group": "R-3m", "property": "effective masses", "method": {"name": "r²SCAN+rVV10 without spin–orbit coupling or phonons, as the bare bands' conductivity masses, averaged over each edge's carriers at 300 K", "program": "The DFT code and BoltzTraP2 26.3.1"}, "notes": ["A carrier's mass is the harmonic mean over directions.", "The distance to the next band is the least at one k-point, among the states within 0.1 eV of the edge.", "A density-of-states mass is that of one band with both spins which would hold as many carriers.", "Spin–orbit coupling splits a degenerate valence top, and can make the holes' density-of-states mass lighter.", "The moments are held in their order, which a real crystal may have lost at 300 K. Another order, even of nearly the same energy, can halve or double a heavy mass.", "Values are capped at 50 mₑ. A heavier mass is only rough, and the interpolation's noise can make it far too light.", "In reality an actinide's 5f bands are much changed by spin–orbit coupling and by correlation, which are left out, so the figures for any edge that is made of them are only a rough guide.", "The remaining notes are on the crystal's structure and ground state.", "Few compounds of Pa have been made, so a missing competing phase is likelier than usual.", "A partly filled 5f shell has several states in r²SCAN, and a calculation can end in one that is up to 0.1 eV per atom above the lowest, with another gap and another ranking of the magnetic orders.", "r²SCAN puts the filled 5f levels of protactinium too high and the empty ones too low, so the real gap may be much wider than r²SCAN's.", "The ground state's two gaps alone don't show whether spin–orbit coupling has inverted the bands.", "With spin–orbit coupling a gap in r²SCAN+rVV10 is usually too narrow, unless the bands are inverted, so it needn't be nearer the real one than the gap without.", "r²SCAN+rVV10 can choose the wrong magnetic order, or give one to a crystal that really has none."], "caution": "Some of these results are doubtful; see the notes after them.", "values": {"electron_mass_mₑ": 22, "electron_masses_by_direction_mₑ": {"in the ab plane": 19, "along c": 38}, "electron_density_of_states_mass_mₑ": 15, "effective_density_of_conduction_states_at_300_K_per_cm3": 1.5e+21, "conduction_bottom_at": "Γ", "distance_to_the_next_conduction_band_of_its_spin_eV": 0.0, "distance_to_the_conduction_bottom_of_the_other_spin_eV": 0.22, "hole_mass_mₑ": 11, "hole_masses_by_direction_mₑ": {"in the ab plane": 7.5, "along c": "over 50"}, "hole_density_of_states_mass_mₑ": 8.8, "effective_density_of_valence_states_at_300_K_per_cm3": 6.5e+20, "valence_top_at": "Γ", "distance_to_the_next_valence_band_of_its_spin_eV": 0.0, "distance_to_the_valence_top_of_the_other_spin_eV": 1.96}, "structure": {"cell": {"a": 8.127, "c": 22.909}, "sites": [["Rb", "9d", 0.5, 0, 0.5], ["Li", "3a", 0, 0, 0], ["Pa", "9e", 0.5, 0, 0], ["S", "6c", 0, 0, 0.2669], ["S", "18h", 0.1611, 0.8389, 0.604]], "relaxed_in": "r²SCAN+rVV10", "starting_structure": "a calculated one from the Alexandria database"}, "ground_state": {"method": "r²SCAN+rVV10", "program": "dft", "energy_above_hull_meV_per_atom": 76, "magnetic_order": "ferromagnetic", "kind_of_order_is_decided_in_this_method": false}, "notes_on_the_results": {"notes": ["Spin–orbit coupling, which is left out, takes much of r²SCAN+rVV10's gap, so the real masses may be far from these, and even several times lighter.", "Holes, whose edge lies at Γ: 7.50 mₑ in the ab plane and 170 along c, with a harmonic mean of 11.0. Their density-of-states mass, that of one band with both spins which would hold as many carriers as all their valleys do, is 8.76 mₑ. Two bands of one spin meet at the edge, to within 5 meV. The other spin's edge lies about 1.96 eV lower.", "The gap of these bands, 0.53 eV, is well under HSE06's, 1.78, so their edges may be other states than the real ones, or have other shapes.", "The remaining notes are on the crystal's structure and ground state.", "The ground state's moments on protactinium are the spins alone, without the orbital moments that spin–orbit coupling brings. The real moments on protactinium, and their order, may be quite different, or they may vanish.", "The magnetic order is undecided, since the lowest states are too close to rank with confidence."], "on_the_method": {"known_error": "We have no test on magnets or on bands as narrow as its electrons' and holes', whose masses depend strongly on the functional, and whose real carriers often hop as small polarons."}}, "run_times": {"this_property": ["r²SCAN+rVV10 single point with band energies, 5 runs (15 atoms, 98 k-points, spin-polarised): from 19 s (bands at 19 k-points) to 67 s (bands at 129 k-points) on 16 vCPUs (Intel Xeon), summing to 4.1 min.", "BoltzTraP2, band interpolation and Boltzmann transport (15 atoms, 15 bands, 176 irreducible k-points): 6 s on 4 vCPUs (Intel Xeon).", "Together these used 66 vCPU-minutes."]}}